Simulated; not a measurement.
{"formula": "MoSi2", "space_group": "I4/mmm", "property": "the elastic constants, and the bulk, shear and Young's moduli", "method": {"name": "small strains, starting from the crystal as relaxed in r²SCAN", "program": "VASP 6.6.1", "run_in": "r²SCAN", "as_run": ["VASP strained the relaxed crystal, in r²SCAN."], "in_general": "The cell is strained slightly along each independent direction, its atoms are relaxed, and the elastic constants are read from the stresses, in the ground state's own method and magnetic order. The moduli are Hill's means for a dense polycrystal at 0 K. They say how a perfect crystal gives at first, and nothing of when it yields or breaks. Our DFT code, VASP or ABINIT gives the forces and stresses, and our own scripts fit the constants to them. Outside our DFT code they also relax the atoms, and they correct VASP's stress for its cutoff."}, "notes": ["VASP strained the relaxed crystal, in r²SCAN."], "values": {"bulk_modulus_in_GPa": 219, "shear_modulus_in_GPa": 196, "Young's_modulus_in_GPa": 454}, "structure": {"cell": {"a": 3.202, "c": 7.817}, "sites": [["Mo", "2a", 0, 0, 0], ["Si", "4e", 0, 0, 0.3353]], "relaxed_in": "r²SCAN", "starting_structure": "a measured one from the Crystallography Open Database"}, "notes_on_the_results": {"notes": ["Elastic constants in GPa (atoms relaxed under strains of about 2%, x along a and y in the plane of a and b): C₁₁ = 420, C₁₂ = 114, C₁₃ = 93.3, C₃₃ = 541, C₄₄ = 213, C₆₆ = 204.", "A polycrystal, by Hill's mean: bulk modulus 219 GPa, shear modulus 196 GPa, Young's modulus 454 GPa, Poisson's ratio 0.16."]}, "run_times": {"this_calculation": ["The learned potential PET-OMat, finite-difference Hessian to precondition DFT's relaxation, 4 runs (3 atoms): 9 to 13 s each on 4 vCPUs (Intel Xeon), summing to 44 s.", "VASP, r²SCAN relaxation in a fixed cell for the elastic constants, 2 runs (3 atoms, 23×23×23 k-mesh, 2 steps): 4.8 to 6.0 min each on 32 vCPUs.", "VASP, r²SCAN relaxation in a fixed cell for the elastic constants, 2 runs (3 atoms, 23×23×23 k-mesh, 2 steps): 5.3 to 7.9 min each on 16 vCPUs.", "Together these used 9.3 vCPU-hours."]}}